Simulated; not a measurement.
{"formula": "CsTl2SbBr6", "space_group": "R3", "property": "refractive index and optical absorption", "method": {"name": "r²SCAN with spin–orbit coupling, by independent particles, with the shift that would give HSE06's gap without the coupling, and without excitons, local fields or phonons", "program": "dft", "known_error": "In our tests it missed 15 measured gaps of compounds of Tl, Pb or Bi by 0.4 eV on average, mostly too low, and eight refractive indices were 4% too high."}, "notes": ["Each transition is smeared by 0.1 eV, which limits how well an onset is placed.", "In our tests on five halides of Tl or Pb, HSE06's gap with the coupling was 0.4 to 1.0 eV narrower than the measured one.", "The remaining notes are on the crystal's structure and ground state.", "Without spin–orbit coupling, the gap in r²SCAN+rVV10 of a halide of Tl or Pb is typically about 10% too narrow.", "With spin–orbit coupling a gap in r²SCAN+rVV10 is usually too narrow, so it needn't be nearer the real one than the gap without."], "values": {"refractive_index_at_long_wavelengths": 2.07, "electronic_permittivity": 4.3, "refractive_index_at_589_nm": 2.21, "refractive_index_at_589_nm_by_polarisation": {"across c": 2.21, "along c": 2.19}, "birefringence_at_long_wavelengths": 0.021, "birefringence_at_589_nm": 0.025, "abbe_number": 9.9, "onset_of_direct_absorption_at_1_per_μm_eV": 3.21, "onset_above_band_gap_eV": 0.04, "onset_of_direct_absorption_at_10_per_μm_eV": 3.4, "direct_absorption_at_589_nm_per_μm": 0, "efficiency_of_an_ideal_solar_cell_0.5_μm_thick_by_direct_absorption_percent": 2.7}, "structure": {"cell": {"a": 8.277, "c": 20.14}, "sites": [["Cs", "3a", 0, 0, 0], ["Tl", "3a", 0, 0, 0.2067], ["Tl", "3a", 0, 0, 0.7358], ["Sb", "3a", 0, 0, 0.5256], ["Br", "9b", 0.0636, 0.3698, 0.1147], ["Br", "9b", 0.0886, 0.7041, 0.2801]], "relaxed_in": "r²SCAN+rVV10", "starting_structure": "a calculated one from the Alexandria database"}, "ground_state": {"method": "r²SCAN+rVV10", "program": "dft", "energy_above_hull_meV_per_atom": 87, "magnetic_order": "none"}, "notes_on_the_results": {"notes": ["Every transition is moved up by 0.41 eV, which without the coupling would make the least direct gap 3.55 eV, as in HSE06. The coupling narrows r²SCAN's least direct gap by 0.35 eV, to 2.80 eV, which the shift makes 3.21 eV. It narrows r²SCAN's band gap by 0.32 eV, and the same change turns the 3.49 eV in HSE06 into 3.17 eV.", "Up to 10 eV, the mean ε₂, smoothed by 0.1 eV, has peaks of 4.1 at 4.1 eV and 6.3 at 5.7 eV.", "Sunlight (AM1.5G) offers 1.1 mA/cm² above the band gap of 3.17 eV, of which a film 500 nm thick on a mirror, with no reflection at its front, absorbs 1.0. With only the radiative loss of a perfect absorber with that gap, a film's efficiency would be 2.7%.", "Without the coupling, by the same functional and shift, absorption would reach 1 per μm at 3.55 eV, which is 0.06 eV above its band gap of 3.49 eV; the index at 589 nm would be 2.17; the Abbe number would be 11.4; a film's efficiency would be 1.0%."]}, "run_times": {"this_property": ["r²SCAN single point, 2 runs (10 atoms): 8 s (3×3×3 k-mesh) and 15 s (98 k-points) on 4 vCPUs (Intel Xeon).", "r²SCAN single point with band energies, 3 runs (10 atoms, 3×3×3 k-mesh): from 15 s (bands at 15 k-points) to 27 s (bands at 44 k-points) on 4 vCPUs (Intel Xeon), summing to 62 s.", "HSE06 single point with band energies (10 atoms, 16 k-points, bands at 3 k-points): 36 s on 16 vCPUs (Intel Xeon).", "r²SCAN+SOC single point with band energies (10 atoms, 3×3×3 k-mesh, with a search for the band edges over many further k-points): 21 s on 16 vCPUs (Intel Xeon).", "r²SCAN+SOC single point with independent-particle optics (10 atoms, 50 k-points, 1,350-point k-mesh for the optics, 226 bands): 13 min on 16 vCPUs (Intel Xeon).", "r²SCAN single point with independent-particle optics (10 atoms, 50 k-points, 1,350-point k-mesh for the optics, 113 bands): 1.9 min on 16 vCPUs (Intel Xeon).", "r²SCAN single point with independent-particle optics (10 atoms, 50 k-points, 113 bands, k·p interpolation between the k-points): 63 s on 4 vCPUs (Intel Xeon).", "Together these used 4.4 vCPU-hours."]}}